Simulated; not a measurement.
{"formula": "CuScSe2", "space_group": "C2/m", "property": "band gap", "method": {"name": "HSE06, without phonons or spin–orbit coupling, but for the values that name the coupling", "program": "dft", "known_error": "In our tests on 80 compounds of Cu or Ag, HSE06 missed the measured gap by 0.35 eV on average, and was usually too narrow."}, "notes": ["Coordinates of k are in the reciprocal axes of the conventional cell."], "values": {"band_gap_eV": 1.54, "gap_type": "indirect", "valence_top_at": "Γ", "conduction_bottom_at": "zone-boundary point k = (0.5, 0.5, −0.5)", "least_direct_gap_eV": 1.61, "least_direct_gap_at": "Γ", "band_gap_with_spin_orbit_eV": 1.48}, "structure": {"cell": {"a": 14.279, "b": 3.897, "c": 6.72, "beta": 117.37}, "sites": [["Cu", "4i", 0.061, 0, 0.3972], ["Sc", "4i", 0.2572, 0, 0.2658], ["Se", "4i", 0.1302, 0, 0.8047], ["Se", "4i", 0.3734, 0, 0.7131]], "relaxed_in": "r²SCAN", "starting_structure": "a calculated one from the Materials Project"}, "ground_state": {"method": "r²SCAN", "program": "dft", "energy_above_hull_meV_per_atom": 0, "band_gap_eV": 0.9, "magnetic_order": "none"}, "notes_on_the_results": {"notes": ["The gap with spin–orbit coupling is HSE06's, less the 0.06 eV that the coupling takes from the gap in r²SCAN on this structure."]}, "run_times": {"this_property": ["HSE06 single point with band energies (8 atoms, 108 k-points, bands at 3 k-points): 33 s on 16 vCPUs (AMD EPYC).", "r²SCAN+SOC single point with band energies (8 atoms, 96 k-points, with a search for the band edges over many further k-points): 14 s on 16 vCPUs (AMD EPYC).", "Together these used 13 vCPU-minutes.", "Of these, the runs added for a study of the band edges with spin–orbit coupling (methods run: r²SCAN+SOC) used 3.7 vCPU-minutes.", "A calculation may also rest on runs that weren't added for it."]}}